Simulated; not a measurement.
{"formula": "TiMnCo2Ir2Al2", "space_group": "P-4m2", "property": "relaxed structure and formation energy", "method": {"name": "r²SCAN", "program": "dft", "known_error": "On magnetic metals in our tests, it missed measured formation enthalpies by 0.08 eV per atom and volumes by 2% on average. Its competing phases and elements may have used any of our builds. Put on one zero, their energies agreed within 0.13 meV per atom in nine of ten, but about one magnetic run in fifty ended in another state."}, "notes": ["A learned potential took the relaxation's first steps, and DFT finished it. No distortion of lower symmetry was looked for, except any that an order of spins or orbitals brings, so the crystal may be unstable against one.", "The values with spin–orbit coupling rest on a further run, with no atom moved and the spins started along c. All the others leave it out.", "The hull is built from a list of measured and predicted phases of these elements, in the same method. Most of those were relaxed by a learned potential and then loosely by DFT, which in a few left the potential's cell as it was.", "In our tests the cohesive energies of 22 transition metals missed by 0.4 eV per atom on average, and a compound carries its elements' errors in proportion.", "The states at the Fermi level are averaged over about 0.1 eV.", "A label such as Al1 counts that element's sites, in the structure's order.", "Our list of phases has no other structure of this formula, so none was compared.", "r²SCAN puts the magnetic metals Cr, Fe and Co too low in energy beside many of their compounds, so one that has been made can seem unstable, most of all where that element is among its competing phases. In our tests, the formation energies of CoSb, Co₂P, Zr₂Co, HfCo₂, FeGe, FeSi and Cr₃Si lay about 0.1 to 0.2 eV per atom above measured ones, but those of Pt's alloys with Cr or Fe (CrPt₃, FePt, FePt₃ and Fe₃Pt) lay about as far below.", "r²SCAN can give a metal moments that are too large, or that the real one lacks, and can choose the wrong order."], "structure": {"cell": {"a": 4.169, "c": 6.015}, "sites": [["Ti", "1a", 0, 0, 0], ["Mn", "1c", 0.5, 0.5, 0.5], ["Co", "2g", 0, 0.5, 0.2529], ["Ir", "2g", 0, 0.5, 0.7497], ["Al", "1b", 0.5, 0.5, 0], ["Al", "1d", 0, 0, 0.5]], "relaxed_in": "r²SCAN", "before_relaxation": {"source": "a calculated one from the Open Quantum Materials Database", "space_group": "P-4m2", "cell": {"a": 4.179, "c": 6.028}, "sites": [["Ti", "1a", 0, 0, 0], ["Mn", "1c", 0.5, 0.5, 0.5], ["Co", "2g", 0, 0.5, 0.2526], ["Ir", "2g", 0, 0.5, 0.7487], ["Al", "1b", 0.5, 0.5, 0], ["Al", "1d", 0, 0, 0.5]]}}, "values": {"formation_energy_eV_per_atom": -0.772, "energy_above_hull_meV_per_atom": 0, "cohesive_energy_eV_per_atom": 5.62, "band_gap_eV": 0.0, "states_at_fermi_level_per_eV_per_atom": 0.17, "unenhanced_sommerfeld_coefficient_mJ_per_K2_per_mol_of_atoms": 0.4, "density_g_per_cm3": 10.47, "volume_Å3_per_atom": 13.07, "magnetic_order": "ferromagnetic", "kind_of_order_is_decided_in_this_method": true, "net_moment_μB_per_formula_unit": 5.02, "formation_energy_with_spin_orbit_eV_per_atom": -0.764, "band_gap_with_spin_orbit_eV": 0.0, "states_at_fermi_level_with_spin_orbit_per_eV_per_atom": 0.17, "dimensions_of_bonding": 3, "is_polar": false, "nearest_neighbours_Å": {"Co–Al": 2.56, "Mn–Co": 2.56, "Ir–Al": 2.57, "Mn–Ir": 2.57, "Ti–Ir": 2.57}, "neighbours": {"Ti": "4 Ir at 2.57 Å, 4 Co at 2.58 Å and 6 Al (4 at 2.95 and 2 at 3.01 Å)", "Mn": "4 Co at 2.56 Å, 4 Ir at 2.57 Å and 6 Al (4 at 2.95 and 2 at 3.01 Å)", "Co": "2 Mn at 2.56 Å, 4 Al (2 at 2.56 and 2 at 2.58 Å), 2 Ti at 2.58 Å and 6 Ir (4 at 2.95, 1 at 2.99 and 1 at 3.03 Å)", "Ir": "2 Mn at 2.57 Å, 4 Al at 2.57 Å, 2 Ti at 2.57 Å and 6 Co (4 at 2.95, 1 at 2.99 and 1 at 3.03 Å)", "Al1": "4 Ir at 2.57 Å, 4 Co at 2.58 Å, 4 Ti at 2.95 Å and 2 Mn at 3.01 Å", "Al2": "4 Co at 2.56 Å, 4 Ir at 2.57 Å, 4 Mn at 2.95 Å and 2 Ti at 3.01 Å"}, "lowest_mixture_of_other_formulas": [{"formula": "TiCoIrAl", "space_group": "F-43m", "share_of_atoms": 0.5, "formation_energy_eV_per_atom": -0.901, "structure_is_from": "Alexandria"}, {"formula": "IrAl", "space_group": "Pm-3m", "share_of_atoms": 0.25, "formation_energy_eV_per_atom": -1.037, "structure_is_from": "the Materials Project"}, {"formula": "MnCo2", "space_group": "Cmmm", "share_of_atoms": 0.125, "formation_energy_eV_per_atom": -0.151, "structure_is_from": "our own calculations"}, {"formula": "Mn2Co", "space_group": "I4/mmm", "share_of_atoms": 0.125, "formation_energy_eV_per_atom": -0.227, "structure_is_from": "our own calculations"}], "energy_above_that_mixture_meV_per_atom": -16}, "notes_on_the_results": {"notes": ["The formation energy is relative to ω-Ti (lower in r²SCAN than its usual form), antiferromagnetic δ-Mn (lower in r²SCAN than its usual form), ferromagnetic fcc Co (lower in r²SCAN than its usual form), fcc Ir and fcc Al.", "Its electrons could fill whole bands, but these overlap the next by at least 0.96 eV."]}, "run_times": {"relaxation_and_ground_state": ["The learned potential PET-OMat, first guess at the structure, which DFT may not use (8 atoms): 12 s on 4 vCPUs (AMD EPYC).", "r²SCAN single point, 2 runs (8 atoms, spin-polarised): 21 s (96 k-points) and 35 s (294 k-points, light settings) on 4 vCPUs (AMD EPYC).", "r²SCAN relaxation, 4 runs (spin-polarised): from 14 s (8 atoms, 392 k-points, 5 steps) to 51 s (16 atoms, 200 k-points, 6 steps) on 16 vCPUs (AMD EPYC), summing to 2.0 min.", "r²SCAN single point, 7 runs (spin-polarised): from 14 s (8 atoms, 294 k-points, light settings) to 36 s (8 atoms, 810 k-points) on 4 vCPUs (AMD EPYC), summing to 2.5 min.", "r²SCAN single point, 6 runs (16 atoms, spin-polarised): from 16 s (147 k-points, light settings) to 24 s (432 k-points) on 16 vCPUs (AMD EPYC), summing to 1.9 min.", "r²SCAN single point with band energies (8 atoms, 810 k-points, bands at 207 k-points, spin-polarised): 16 s on 16 vCPUs (AMD EPYC).", "r²SCAN single point with band energies, 2 runs (8 atoms, 810 k-points, spin-polarised): 32 s (bands at 6 k-points) and 38 s (bands at 12 k-points) on 4 vCPUs (AMD EPYC).", "r²SCAN single point with density of states (8 atoms, 245 k-points, 1,960-point k-mesh for the density of states, spin-polarised): 13 s on 16 vCPUs (AMD EPYC).", "r²SCAN+SOC single point with density of states (8 atoms, 245 k-points, 1,960-point k-mesh for the density of states): 29 s on 16 vCPUs (AMD EPYC).", "Together these used 98 vCPU-minutes."]}}